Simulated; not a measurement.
{"formula": "Na3CdIn3Br8", "space_group": "R-3m", "property": "spin–orbit splittings at the band edges", "method": {"name": "r²SCAN with spin–orbit coupling", "program": "dft", "known_error": "In our tests on 11 semiconductors with no atom heavier than tellurium, r²SCAN's split-off energies were typically 5% under the measured ones (in Carrier and Wei, arXiv:cond-mat/0403409), while its gaps are usually too narrow, and its spin splittings have had only one test against measurement (Sakano et al., arXiv:1205.3005)."}, "notes": ["The bands, and so the gap, were made self-consistent with spin–orbit coupling, with no atom moved.", "The crystal has an inversion, which with time reversal keeps every level twofold, so no band's spins are split.", "Coordinates of k are in the reciprocal axes of the conventional cell.", "The remaining notes are on the crystal's structure and ground state.", "The gap of a halide in r²SCAN+rVV10 is typically 25 to 35% too narrow, by our tests."], "values": {"r²SCAN_gap_without_the_coupling_eV": 2.47, "r²SCAN_gap_with_the_coupling_eV": 2.44, "valence_top_at": "zone-boundary point k = (0, 0, 1.5)", "conduction_bottom_at": "Γ", "valence_spin_splitting_meV": 0, "valence_spin_splitting_coefficient_α_eV_Å": 0, "conduction_spin_splitting_meV": 0, "conduction_spin_splitting_coefficient_α_eV_Å": 0}, "structure": {"cell": {"a": 8.416, "c": 23.102}, "sites": [["Na", "9d", 0.5, 0, 0.5], ["Cd", "3b", 0, 0, 0.5], ["In", "9e", 0.5, 0, 0], ["Br", "6c", 0, 0, 0.2381], ["Br", "18h", 0.1587, 0.8413, 0.5687]], "relaxed_in": "r²SCAN+rVV10", "starting_structure": "a calculated one from the Alexandria database"}, "ground_state": {"method": "r²SCAN+rVV10", "program": "dft", "energy_above_hull_meV_per_atom": 48, "magnetic_order": "none"}, "notes_on_the_results": {"notes": ["Without the coupling, neither edge is a threefold level that lies clear of the other bands, so no split-off energy is given."]}, "run_times": {"this_property": ["r²SCAN single point, 2 runs (15 atoms): 8 s (25 k-points) and 16 s (108 k-points) on 4 vCPUs (Intel Xeon).", "r²SCAN single point with band energies (15 atoms, 25 k-points, bands at 36 k-points): 13 s on 16 vCPUs (Intel Xeon).", "r²SCAN single point with band energies (15 atoms, 25 k-points, bands at 24 k-points): 18 s on 4 vCPUs (Intel Xeon).", "r²SCAN+SOC single point with band energies (15 atoms, 25 k-points, with a search for the band edges over many further k-points): 21 s on 16 vCPUs (Intel Xeon).", "Together these used 12 vCPU-minutes."]}}